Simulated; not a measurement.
{"formula": "TlCl", "space_group": "Pm-3m", "property": "the elastic constants, and the bulk, shear and Young's moduli, in a hybrid", "method": {"name": "small strains in a hybrid, starting from the crystal as relaxed in B3LYP", "program": "dft", "run_in": "B3LYP", "as_run": ["The DFT code strained the relaxed crystal in B3LYP. Its stresses are corrected for a coarse k-mesh by runs of r²SCAN."], "in_general": "The crystal is strained slightly along each independent direction, in the hybrid that relaxed it and its own magnetic order. Each cell's atoms are relaxed on a coarse k-mesh, and r²SCAN's change of stress on a fine one corrects for that, except in a magnetic or correlated insulator, or where a strain nearly closes r²SCAN's gap. The moduli are Hill's means at 0 K. The DFT code relaxes the crystal and each strained cell's atoms, and gives the stresses. Our own scripts combine them and fit the constants."}, "notes": ["The DFT code strained the relaxed crystal in B3LYP. Its stresses are corrected for a coarse k-mesh by runs of r²SCAN."], "caution": "Some of these results are doubtful; see the notes after them.", "values": {"bulk_modulus_in_GPa": 20, "shear_modulus_in_GPa": 6, "Young's_modulus_in_GPa": 15}, "structure": {"cell": {"a": 3.976}, "sites": [["Tl", "1a", 0, 0, 0], ["Cl", "1b", 0.5, 0.5, 0.5]], "relaxed_in": "B3LYP", "starting_structure": "a measured one from the Crystallography Open Database"}, "notes_on_the_results": {"notes": ["Elastic constants in GPa (atoms relaxed under strains of about 1%): C₁₁ = 38.6, C₁₂ = 10.6, C₄₄ = 2.6.", "A polycrystal, by Hill's mean: bulk modulus 19.9 GPa, shear modulus 5.5 GPa, Young's modulus 15.2 GPa, Poisson's ratio 0.37. The crystal is so anisotropic that the mean is only a rough guide, since Reuss's and Voigt's bounds put the shear modulus between 3.9 and 7.2 GPa.", "Held at the hybrid's lattice and not its own, and with its atoms relaxed, r²SCAN gives a bulk modulus of 15.8 GPa and a shear modulus of 5.9 GPa."]}, "run_times": {"this_calculation": ["r²SCAN relaxation in a fixed cell for the elastic constants, 3 runs (2 atoms, 250 k-points, 1 step): 3 to 4 s each on 4 vCPUs (AMD EPYC), summing to 11 s.", "B3LYP relaxation in a fixed cell for the elastic constants, 2 runs (2 atoms, 54 k-points, 1 step): 8 to 9 s each on 16 vCPUs (AMD EPYC).", "r²SCAN single point for the elastic constants, 4 runs (2 atoms): from 1 s (54 k-points) to 2 s (250 k-points) on 4 vCPUs (AMD EPYC), summing to 6 s.", "Together these used 5.7 vCPU-minutes."]}}